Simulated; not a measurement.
{"formula": "PtSi64", "space_group": "P-43m", "property": "Bader charges", "method": {"name": "r²SCAN, with Bader's analysis of the density", "program": "our DFT code", "known_error": "In our tests on over 100 crystals, our DFT code's and VASP's mean charges of an element differed by 0.01 e in the median, and by about 0.3 e at most, in perchlorates, where our DFT code's match a calculation with all the electrons."}, "notes": ["Sites are numbered by element in the order of the structure's list, and are given only where an element's atoms differ by 0.05 e or more.", "A Bader charge is not an oxidation state: in a salt it's usually smaller, and in an alloy it also counts how the atoms share the space.", "Our own script averages the atoms' charges, and gives any maximum of the density on a bond between two like atoms of a non-metal or metalloid to those atoms.", "The values leave out spin–orbit coupling.", "The remaining notes are on the crystal's structure and ground state.", "In an intermetallic compound, boride, carbide or silicide of a transition metal, the gap in r²SCAN can be too wide as well as too narrow."], "caution": "The crystal's structure or ground state is in some doubt; see the notes after the results.", "values": {"mean_charges_e": {"Pt": -0.89, "Si": 0.01}, "charges_of_unlike_sites_e": {"Si1": 0.05, "Si2": 0.07, "Si3": 0.0, "Si4": 0.01, "Si5": 0.0, "Si6": 0.0, "Si7": 0.0, "Si8": 0.02, "Si9": 0.01}, "mean_basin_volumes_Å3": {"Pt": 20.6, "Si": 20.0}}, "structure": {"cell": {"a": 10.911}, "sites": [["Pt", "1a", 0, 0, 0], ["Si", "4e", 0.1305, 0.1305, 0.1305], ["Si", "4e", 0.2537, 0.2537, 0.2537], ["Si", "4e", 0.625, 0.625, 0.625], ["Si", "4e", 0.7499, 0.7499, 0.7499], ["Si", "6f", 0.2517, 0, 0], ["Si", "6g", 0.2501, 0.5, 0.5], ["Si", "12h", 0.2498, 0.5, 0], ["Si", "12i", 0.1254, 0.1254, 0.625], ["Si", "12i", 0.3758, 0.3758, 0.1245]], "relaxed_in": "r²SCAN", "starting_structure": "a calculated one from the Open Quantum Materials Database"}, "ground_state": {"method": "r²SCAN", "program": "our DFT code", "energy_above_hull_meV_per_atom": 43, "magnetic_order": "none"}, "notes_on_the_results": {"notes": ["The remaining notes are on the crystal's structure and ground state.", "The ground state's band edges weren't searched for again with spin–orbit coupling, so its gap with that may be too wide."]}, "run_times": {"this_property": ["Our DFT code, r²SCAN single point with Bader charges (65 atoms, 32 k-points): 82 s on 16 vCPUs (AMD EPYC)."]}}